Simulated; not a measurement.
{"subject": "A step of wet etching: the Si–C bond of Si(CH₂SiH₃)₂F–CH₂SiH₃, attacked in water by HF₂⁻, with 3 further water molecules", "context": "The cluster is a free molecule that stands for one site of SiC or SiCO, with no lattice to hold it. The etchant is met in buffered and dilute HF. Clusters and etchants are crossed systematically, so this needn't be a workable etch, and one step's rate isn't a film's etch rate.", "cluster_smiles": "F[Si:1](C[SiH3])(C[SiH3])[CH2:2][SiH3]", "etchant_smiles": "[F-:3].F", "numbered_atoms": "1 is the centre, 2 leaves it, and 3 or an atom like it attacks. Protons on N, O, S and halogens are free to move, so the names are of the starting forms.", "total_charge": -1, "method": {"search": "A learned potential (OrbMol-v2), with a correction for the solvent that we fitted to DFT, searched at random for the complexes, intermediates and saddles, with protons passing directly or by way of the other molecules. It kept only paths on which the named etchant breaks the named bond, though a water may bind the centre too, and which leave the cluster's other bonds whole. So an attack by another of the molecules, on another bond or on a capping group may be faster. Most of that search ran on a quicker network that we taught to copy the potential, which then refined the lowest. All structures are closed shells, so no path by way of radicals, or of the solid's own electrons and holes, was searched.", "structures_and_vibrations": "B3LYP-D4 in PySCF, in a C-PCM continuum of water with SMD's radii (but at least 2 Å for metals), then converged the lowest candidates, followed each saddle downhill to both its ends by relaxations in short steps, and gave the vibrations, by differences of its forces. Its basis is def2-SVP on H to F, and def2-TZVP on heavier atoms without the main groups' f functions, with diffuse functions on N, chalcogens and halogens. Every structure, vibration and energy here is from DFT or beyond. ", "energies": "Final energies are single points by PySCF, in the def2-TZVPD basis with density fitting, in SMD's continuum of water at 25 °C, with SMD18's radii for Br and I and at least 2 Å for each metal. Elements past Kr have def2's scalar-relativistic core potentials, and there is no other relativity, no spin–orbit coupling and no counterpoise correction. The second continuum is C-PCM, with 1.2 times the van der Waals radii (1.32 Å for H, and at least 2.4 Å for metals) and no surface tensions. The values in a vacuum are on the same structures. There most ions with two or more negative charges don't bind their last electrons, which only the basis holds in. CCSD(T) is a composite estimate of its basis limit in a vacuum, with ωB97M-V's solvation energy added: Hartree–Fock in quadruple zeta, MP2's correlation extrapolated from triple and quadruple zeta (both by PySCF), and Psi4's DLPNO-CCSD(T) less its local MP2 in triple zeta, with its normal cut-offs, but for a tight one on pairs and looser ones on triples. The bases are jun-cc-pV(n+d)Z for H, B to F and Al to Cl, cc-pwCVnZ for the d block, and aug-cc-pwCVnZ less its highest diffuse shell for the heavier p block, with core potentials from Cu on. The d block's outer cores and the heavier p block's d shells are correlated, and other cores are frozen. On 14 small reactions of ours, the local approximation was 0.014 eV (0.6% of their mean size) from canonical CCSD(T) on average, and at most 0.04 eV (3%), and bound every complex a little too weakly.", "charges_and_bond_orders": "Charges, Wiberg's bond orders (both in intrinsic atomic orbitals) and frontier levels are ωB97M-V's in SMD. Atoms are numbered by their lines in that point's own structure, and angles are in degrees.", "free_energies": "A free energy adds to each method's energy the zero-point and thermal terms of a rigid rotor and harmonic oscillator, with Grimme's free-rotor entropy for soft modes, at 1 mol/L. Each state is the lowest arrangement that was found for it, with no symmetry number or entropy of conformers, so values are for one bond. Changes of conformer and of hydrogen bonds, the moves of protons away from an intermediate's centre or within the reactants' and products' complexes, and a metal's uptake of water are all taken to be fast.", "barriers_and_rates": "The barrier is the largest rise in free energy along the path, from the separate reactants, their complex, or any intermediate that is reached before that rise's top. B3LYP-D4, with estimated thermal terms, judges which minima off the path are so reached. But where such a minimum seemed deep enough to raise the barrier, and its way in lay within about 30 kJ/mol of that top, ωB97M-V at 25 °C settles it for all methods. Every method's barrier is along the path that is lowest by ωB97M-V, which needn't be its own lowest. Rates are Eyring's, with no tunnelling or recrossing. The continuum is that of pure water at 25 °C at every temperature, which is a rough stand-in for a hot or concentrated bath, and its own entropy is counted in the energy. Bringing molecules together costs a gas's entropy here, so a barrier from the separate reactants probably grows too fast with temperature, by roughly 15 kJ/mol in 100 K, and these rates give no reliable activation energy."}, "known_errors": "These calculations missed their check against measurements, in every method. On 31 measured rates of molecules in water, ωB97M-V's barriers are 13 kJ/mol (17%) off on average, which is over a hundredfold in rate. It orders 49 of 53 clearly different pairs of molecules' rates rightly, but its differences are about as far off as the measured ones are large. Against 19 etch rates of Si, Ge and their compounds, each taken as one site's barrier, it's 27 kJ/mol (30%) off, and orders only 16 of 21 clear pairs rightly, so it doesn't predict selectivities. Its 22 activation energies are 30 kJ/mol (51%) too low on average. No molecule tested an oxidation, fluoride's attack on Si, or any bond of Si or Ge but Si–O, and nothing tested HfO₂, ZrO₂, a low-k film or any III–V compound but AlN. In our own tests, three new searches in place of the one, with an earlier and less thorough way of following them up, moved 102 barriers by 4 kJ/mol (6%) on average, 13 of them by over 10, and by at most 26. Converging and vibrating the structures again in a triple-zeta basis on every atom moved 21 smaller cases' barriers by 1.2 kJ/mol (1.4%) on average, and by at most 4. The forces leave out the grid's response. Adding it, on a finer grid, moved 34 structures' free energies by 0.3 kJ/mol on average (0.4% of a typical barrier), and by at most 3.", "separate_reactants": {"about": "The zero of every level is the cluster alone at 1 mol/L, and the etchant together with its waters at 1 mol/L, each in the continuum. The etchant's waters are arranged as in a further search, for forms with fewer hydrogen bonds, whose softer vibrations lower the free energy. ", "cluster": {"centre": "Si2", "centre's_charge": 1.64, "centre's_neighbours": [{"atoms": "Si2–C7", "group": "CH₂(Si), which leaves", "length_ang": 1.859, "bond_order": 0.81, "charge": -1.11}, {"atoms": "Si2–F1", "group": "F", "length_ang": 1.647, "bond_order": 0.61, "charge": -0.59, "hydrogen_bonds_accepted": 0, "angle_from_the_leaving_atom": 106}, {"atoms": "Si2–C3", "group": "CH₂(Si)", "length_ang": 1.858, "bond_order": 0.82, "charge": -1.11, "angle_from_the_leaving_atom": 112}, {"atoms": "Si2–C5", "group": "CH₂(Si)", "length_ang": 1.857, "bond_order": 0.82, "charge": -1.1, "angle_from_the_leaving_atom": 113}], "highest_filled_eV": -10.374, "lowest_empty_eV": 1.024}, "etchant_with_its_waters": {"molecules": "HF₂⁻ + 3 H₂O", "highest_filled_eV": -11.33, "imaginary_modes_counted_as_real_per_cm": ["52i"]}}, "mechanism": "direct: no adduct of the new group was found to lie on the path", "lowest_path_found": [{"point": "the reactants' complex", "molecules": "Si₄C₃H₁₅F + HF₂⁻ + 3 H₂O", "free_energy_at_25_C_kJ_per_mol": {"ωB97M-V": 36.4, "PBE0-D3(BJ)": 34.0, "r²SCAN-D4": 31.2, "LC-ωPBE-D3(BJ)": 38.5, "ωB97M-V in C-PCM": 36.1}, "energy_without_thermal_terms_by_ωB97M-V_kJ_per_mol": -30.0, "centre": "Si2", "centre's_charge": 1.63, "centre's_neighbours": [{"atoms": "Si2–C7", "group": "CH₂(Si), which leaves", "length_ang": 1.856, "bond_order": 0.83, "charge": -1.1}, {"atoms": "Si2–F1", "group": "F", "length_ang": 1.656, "bond_order": 0.59, "charge": -0.58, "hydrogen_bonds_accepted": 1, "angle_from_the_leaving_atom": 106}, {"atoms": "Si2–C3", "group": "CH₂(Si)", "length_ang": 1.855, "bond_order": 0.83, "charge": -1.1, "angle_from_the_leaving_atom": 113}, {"atoms": "Si2–C5", "group": "CH₂(Si)", "length_ang": 1.855, "bond_order": 0.83, "charge": -1.11, "angle_from_the_leaving_atom": 113}]}, {"point": "saddle 1", "what": "Between the two ends of its descents, Si2–F9 forms, Si2–C7 breaks and H29 moves from F9 to C7.", "unstable_mode_per_cm": "970i", "that_mode_mostly_changes": ["C7–H29", "F9–H29"], "free_energy_at_25_C_kJ_per_mol": {"ωB97M-V": 163.5, "PBE0-D3(BJ)": 171.0, "r²SCAN-D4": 152.2, "LC-ωPBE-D3(BJ)": 174.4, "ωB97M-V in C-PCM": 170.2}, "energy_without_thermal_terms_by_ωB97M-V_kJ_per_mol": 98.7, "centre": "Si2", "centre's_charge": 1.68, "centre's_neighbours": [{"atoms": "Si2–C7", "group": "CH₃(Si), which leaves", "length_ang": 2.075, "bond_order": 0.49, "charge": -1.05}, {"atoms": "Si2–F1", "group": "F", "length_ang": 1.73, "bond_order": 0.48, "charge": -0.66, "hydrogen_bonds_accepted": 0, "angle_from_the_leaving_atom": 86}, {"atoms": "Si2–C3", "group": "CH₂(Si)", "length_ang": 1.886, "bond_order": 0.8, "charge": -1.09, "angle_from_the_leaving_atom": 111}, {"atoms": "Si2–C5", "group": "CH₂(Si)", "length_ang": 1.882, "bond_order": 0.81, "charge": -1.06, "angle_from_the_leaving_atom": 129}, {"atoms": "Si2–F9", "group": "F", "length_ang": 1.776, "bond_order": 0.42, "charge": -0.62, "hydrogen_bonds_accepted": 1, "angle_from_the_leaving_atom": 84}], "other_changing_bonds": [{"atoms": "C7–H29", "length_ang": 1.337, "bond_order": 0.43}, {"atoms": "F9–H29", "length_ang": 2.791, "bond_order": 0}]}, {"point": "the products' complex", "molecules": "Si₃C₂H₁₀F₃⁻ + SiCH₆ + 3 H₂O", "free_energy_at_25_C_kJ_per_mol": {"ωB97M-V": -63.4, "PBE0-D3(BJ)": -42.7, "r²SCAN-D4": -63.5, "LC-ωPBE-D3(BJ)": -43.7, "ωB97M-V in C-PCM": -62.4}, "energy_without_thermal_terms_by_ωB97M-V_kJ_per_mol": -141.4, "centre": "Si2", "centre's_charge": 1.79, "centre's_neighbours": [{"atoms": "Si2–C7", "group": "CH₃(Si), which leaves", "length_ang": 4.909, "bond_order": 0, "charge": -0.88}, {"atoms": "Si2–F1", "group": "F", "length_ang": 1.66, "bond_order": 0.59, "charge": -0.6, "hydrogen_bonds_accepted": 0}, {"atoms": "Si2–C3", "group": "CH₂(Si)", "length_ang": 1.875, "bond_order": 0.78, "charge": -1.09}, {"atoms": "Si2–C5", "group": "CH₂(Si)", "length_ang": 1.878, "bond_order": 0.76, "charge": -1.11}, {"atoms": "Si2–F9", "group": "F", "length_ang": 1.734, "bond_order": 0.47, "charge": -0.67, "hydrogen_bonds_accepted": 0}, {"atoms": "Si2–F10", "group": "F", "length_ang": 1.816, "bond_order": 0.4, "charge": -0.61, "hydrogen_bonds_accepted": 2}]}], "barrier": {"at_25_C_kJ_per_mol": {"ωB97M-V": 163.5, "PBE0-D3(BJ)": 171.0, "r²SCAN-D4": 152.2, "LC-ωPBE-D3(BJ)": 174.4, "ωB97M-V in C-PCM": 170.2}, "range_over_the_methods_kJ_per_mol": 22.2, "that_range_as_percent_of_ωB97M-V's_barrier": 14, "by_ωB97M-V_it_runs": "from the separate reactants to saddle 1", "its_parts_by_ωB97M-V_kJ_per_mol": {"energy_in_a_vacuum": 57.0, "the_continuum": 41.7, "zero_point_energy": 2.4, "thermal_enthalpy": -2.9, "minus_T_times_entropy": 65.3}, "the_same_rise_by_the_structures'_B3LYP-D4_kJ_per_mol": 192.6}, "rates": [{"celsius": 25, "barrier_by_ωB97M-V_kJ_per_mol": 163.5, "log10_of_the_rate_per_second_with_1_mol_per_L_of_etchant": {"ωB97M-V": -15.8, "PBE0-D3(BJ)": -17.2, "r²SCAN-D4": -13.9, "LC-ωPBE-D3(BJ)": -17.8, "ωB97M-V in C-PCM": -17.0}, "log10_of_the_dilute_rate_constant_from_the_separate_reactants_by_ωB97M-V_L_per_mol_s": -15.8}, {"celsius": 80, "barrier_by_ωB97M-V_kJ_per_mol": 175.0, "log10_of_the_rate_per_second_with_1_mol_per_L_of_etchant": {"ωB97M-V": -13.0, "PBE0-D3(BJ)": -14.1, "r²SCAN-D4": -11.3, "LC-ωPBE-D3(BJ)": -14.6, "ωB97M-V in C-PCM": -14.0}}], "another_path": {"mechanism": "associative: the centre takes a new group, and the bond breaks afterwards", "points": ["the reactants' complex", {"point": "saddle 2", "what": "Between the two ends of its descents, Si2–F10 forms.", "unstable_mode_per_cm": "32i", "that_mode_mostly_changes": ["Si2–F10"], "free_energy_at_25_C_kJ_per_mol": {"ωB97M-V": 54.2, "PBE0-D3(BJ)": 64.0, "r²SCAN-D4": 51.7, "LC-ωPBE-D3(BJ)": 63.8, "ωB97M-V in C-PCM": 59.4}, "energy_without_thermal_terms_by_ωB97M-V_kJ_per_mol": -21.6, "centre": "Si2", "centre's_charge": 1.6, "centre's_neighbours": [{"atoms": "Si2–C7", "group": "CH₂(Si), which leaves", "length_ang": 1.876, "bond_order": 0.81, "charge": -1.08}, {"atoms": "Si2–F1", "group": "F", "length_ang": 1.699, "bond_order": 0.52, "charge": -0.64, "hydrogen_bonds_accepted": 0, "angle_from_the_leaving_atom": 98}, {"atoms": "Si2–C3", "group": "CH₂(Si)", "length_ang": 1.876, "bond_order": 0.81, "charge": -1.08, "angle_from_the_leaving_atom": 118}, {"atoms": "Si2–C5", "group": "CH₂(Si)", "length_ang": 1.876, "bond_order": 0.81, "charge": -1.08, "angle_from_the_leaving_atom": 118}, {"atoms": "Si2–F10", "group": "F", "length_ang": 2.29, "bond_order": 0.16, "charge": -0.63, "hydrogen_bonds_accepted": 3, "angle_from_the_leaving_atom": 82}]}, {"point": "intermediate 1", "what": "an adduct", "molecules": "Si₄C₃H₁₅F₂⁻ + HF + 3 H₂O", "free_energy_at_25_C_kJ_per_mol": {"ωB97M-V": 51.4, "PBE0-D3(BJ)": 59.4, "r²SCAN-D4": 49.5, "LC-ωPBE-D3(BJ)": 61.5, "ωB97M-V in C-PCM": 46.1}, "energy_without_thermal_terms_by_ωB97M-V_kJ_per_mol": -25.7, "centre": "Si2", "centre's_charge": 1.6, "centre's_neighbours": [{"atoms": "Si2–C7", "group": "CH₂(Si), which leaves", "length_ang": 1.89, "bond_order": 0.79, "charge": -1.08}, {"atoms": "Si2–F1", "group": "F", "length_ang": 1.752, "bond_order": 0.46, "charge": -0.68, "hydrogen_bonds_accepted": 0, "angle_from_the_leaving_atom": 93}, {"atoms": "Si2–C3", "group": "CH₂(Si)", "length_ang": 1.889, "bond_order": 0.79, "charge": -1.07, "angle_from_the_leaving_atom": 120}, {"atoms": "Si2–C5", "group": "CH₂(Si)", "length_ang": 1.89, "bond_order": 0.79, "charge": -1.07, "angle_from_the_leaving_atom": 120}, {"atoms": "Si2–F10", "group": "F", "length_ang": 1.94, "bond_order": 0.3, "charge": -0.63, "hydrogen_bonds_accepted": 2, "angle_from_the_leaving_atom": 87}], "imaginary_modes_counted_as_real_per_cm": ["12i"]}, {"point": "saddle 3", "what": "Between the two ends of its descents, Si2–C7 breaks and H29 moves from F10 to C7.", "unstable_mode_per_cm": "978i", "that_mode_mostly_changes": ["F10–H29", "C7–H29"], "free_energy_at_25_C_kJ_per_mol": {"ωB97M-V": 163.8, "PBE0-D3(BJ)": 170.6, "r²SCAN-D4": 150.7, "LC-ωPBE-D3(BJ)": 175.4, "ωB97M-V in C-PCM": 169.1}, "energy_without_thermal_terms_by_ωB97M-V_kJ_per_mol": 92.3, "centre": "Si2", "centre's_charge": 1.66, "centre's_neighbours": [{"atoms": "Si2–C7", "group": "CH₃(Si), which leaves", "length_ang": 2.068, "bond_order": 0.5, "charge": -1.05}, {"atoms": "Si2–F1", "group": "F", "length_ang": 1.751, "bond_order": 0.46, "charge": -0.64, "hydrogen_bonds_accepted": 1, "angle_from_the_leaving_atom": 86}, {"atoms": "Si2–C3", "group": "CH₂(Si)", "length_ang": 1.881, "bond_order": 0.8, "charge": -1.08, "angle_from_the_leaving_atom": 115}, {"atoms": "Si2–C5", "group": "CH₂(Si)", "length_ang": 1.879, "bond_order": 0.81, "charge": -1.07, "angle_from_the_leaving_atom": 126}, {"atoms": "Si2–F9", "group": "F", "length_ang": 1.765, "bond_order": 0.44, "charge": -0.64, "hydrogen_bonds_accepted": 1, "angle_from_the_leaving_atom": 84}], "other_changing_bonds": [{"atoms": "C7–H29", "length_ang": 1.332, "bond_order": 0.44}, {"atoms": "F10–H29", "length_ang": 1.232, "bond_order": 0.32}]}, "the products' complex"], "barrier_at_25_C_kJ_per_mol": {"ωB97M-V": 163.8, "PBE0-D3(BJ)": 170.6, "r²SCAN-D4": 150.7, "LC-ωPBE-D3(BJ)": 175.4, "ωB97M-V in C-PCM": 169.1}}, "net_reaction": {"about": "That bond's reaction with the neutral reagent, between separate molecules in the continuum with no explicit water, each at 1 mol/L but for water, which is pure. Against eight measured equilibria, ωB97M-V's net reactions are 28 kJ/mol (109%) too favourable for the four in which HF replaces a borate's OH, and 6 (47%) off on average for the rest. Against the NBS tables (Wagman et al., J. Phys. Chem. Ref. Data 11, Suppl. 2, 1982), ωB97M-V in SMD hydrates a lone HF 14 kJ/mol (43%) too weakly, and a water 4 kJ/mol (16%) too strongly, which by itself makes the side with HF too high.", "smiles": "F + F[Si](C[SiH3])(C[SiH3])C[SiH3] >> C[SiH3] + F[Si](F)(C[SiH3])C[SiH3]", "free_energy_at_25_C_kJ_per_mol": {"ωB97M-V": -131.1, "PBE0-D3(BJ)": -121.5, "r²SCAN-D4": -137.6, "LC-ωPBE-D3(BJ)": -120.3, "CCSD(T)": -130.5, "ωB97M-V in C-PCM": -134.6}, "energy_without_thermal_terms_by_ωB97M-V_kJ_per_mol": -123.4}, "other_saddles_or_held_points": {"about": "These are the structures' own B3LYP-D4 energies, with no thermal terms, above the reactants' complex. None is on the paths above.", "list": [{"between": ["the reactants' complex", "an adduct"], "is_a_saddle": true, "energy_kJ_per_mol": 58.2, "changing_bonds_ang": ["Si–O 2.49"]}]}, "starts_in_the_search": 7768, "series": ["SiF–CH₂SiH₃, with F or CH₂SiH₃ on the centre, in which what changes is the number of CH₂SiH₃ groups on the centre", "Si(CH₂SiH₃)₂F–CH₂SiH₃ with each etchant"], "structures_ang": {"the separate cluster": ["F 1.048 1.313 -1.482", "Si 0.107 0.402 -0.483", "C -1.182 1.544 0.215", "Si -0.595 3.131 1.016", "C -0.642 -0.932 -1.536", "Si -1.724 -2.186 -0.661", "C 1.240 -0.271 0.827", "Si 2.597 -1.440 0.284", "H -1.891 1.805 -0.592", "H -1.756 0.974 0.968", "H -1.744 3.900 1.565", "H 0.107 3.996 0.033", "H 0.343 2.848 2.134", "H 0.167 -1.483 -2.047", "H -1.252 -0.450 -2.322", "H -2.887 -1.521 -0.017", "H -0.960 -2.898 0.396", "H -2.241 -3.198 -1.619", "H 1.707 0.579 1.356", "H 0.615 -0.798 1.572", "H 3.482 -0.796 -0.722", "H 2.025 -2.668 -0.327", "H 3.437 -1.850 1.440"], "the reactants' complex": ["F -0.320 -2.015 -0.331", "Si 0.285 -0.844 0.671", "C 0.951 0.477 -0.448", "Si 2.360 0.028 -1.595", "C -1.154 -0.248 1.679", "Si -2.002 -1.479 2.804", "C 1.599 -1.665 1.692", "Si 2.483 -0.584 2.941", "F -3.261 0.918 -0.935", "F -2.069 2.860 -0.789", "O -2.034 -0.933 -2.412", "O -0.433 0.678 -4.063", "O -0.200 3.118 -2.670", "H 0.114 0.853 -1.060", "H 1.281 1.321 0.184", "H 3.574 -0.327 -0.813", "H 2.012 -1.138 -2.447", "H 2.705 1.168 -2.483", "H -0.801 0.595 2.300", "H -1.905 0.164 0.982", "H -3.158 -0.853 3.499", "H -1.064 -1.987 3.839", "H -2.508 -2.646 2.033", "H 2.361 -2.091 1.016", "H 1.147 -2.512 2.240", "H 3.163 0.552 2.264", "H 1.522 -0.024 3.925", "H 3.507 -1.364 3.682", "H -2.664 1.889 -0.859", "H -2.499 -0.270 -1.846", "H -1.473 -1.432 -1.796", "H -0.335 1.521 -3.569", "H -0.971 0.104 -3.472", "H 0.656 3.128 -2.218", "H -0.868 3.038 -1.946"], "saddle 1": ["F -1.082 1.827 -0.390", "Si -0.501 0.202 -0.511", "C -1.603 -0.200 -1.989", "Si -1.219 -1.724 -2.992", "C -1.064 -0.254 1.225", "Si -2.495 -1.450 1.307", "C 1.290 1.058 -1.114", "Si 2.115 2.763 -1.188", "F 0.402 -1.321 -0.640", "F 1.570 1.373 1.387", "O 2.553 -0.845 2.647", "O 1.352 -2.988 1.245", "O 0.040 3.094 2.784", "H -1.604 0.670 -2.670", "H -2.643 -0.273 -1.622", "H 0.157 -1.688 -3.554", "H -1.379 -2.980 -2.216", "H -2.148 -1.823 -4.156", "H -0.231 -0.725 1.770", "H -1.355 0.648 1.784", "H -3.733 -0.859 0.729", "H -2.211 -2.705 0.563", "H -2.799 -1.823 2.715", "H 0.668 1.162 -2.022", "H 2.035 0.282 -1.331", "H 2.374 3.118 -2.608", "H 3.414 2.735 -0.475", "H 1.246 3.806 -0.596", "H 1.276 1.187 0.217", "H 2.133 -1.611 2.198", "H 2.184 -0.059 2.191", "H 0.597 -3.357 1.728", "H 0.952 -2.424 0.548", "H -0.860 2.735 2.771", "H 0.569 2.448 2.263"], "the products' complex": ["F 1.888 0.318 2.408", "Si 1.558 1.075 0.968", "C 2.452 0.481 -0.570", "Si 1.979 1.415 -2.117", "C 0.209 2.382 0.965", "Si -0.445 2.832 2.655", "C -1.794 -1.048 -1.924", "Si -0.503 -1.672 -3.120", "F 2.783 2.243 1.342", "F 0.298 -0.213 0.733", "O -2.187 -0.609 1.671", "O 0.584 -2.943 0.496", "O -2.068 -3.344 1.397", "H 2.249 -0.585 -0.756", "H 3.540 0.609 -0.441", "H 2.678 0.877 -3.316", "H 0.519 1.339 -2.383", "H 2.335 2.855 -2.000", "H 0.607 3.312 0.525", "H -0.648 2.058 0.352", "H -1.036 1.656 3.349", "H 0.632 3.373 3.527", "H -1.508 3.871 2.565", "H -1.578 -0.011 -1.623", "H -1.816 -1.673 -1.019", "H -0.494 -0.864 -4.369", "H -0.776 -3.086 -3.501", "H 0.863 -1.619 -2.540", "H -2.792 -1.075 -2.390", "H -2.220 -0.260 2.575", "H -1.282 -0.392 1.352", "H -2.181 -2.378 1.577", "H -0.315 -3.189 0.804", "H 0.578 -1.966 0.541", "H -2.111 -3.768 2.267"], "saddle 2": ["F -1.427 2.843 0.597", "Si -0.627 1.378 0.279", "C -1.638 0.292 1.428", "Si -3.009 -0.692 0.633", "C 1.084 1.906 0.836", "Si 1.592 1.355 2.543", "C -0.981 1.299 -1.562", "Si 0.383 1.902 -2.683", "F -0.149 -4.387 -0.495", "F 0.455 -0.593 -0.156", "O 3.062 -0.795 -0.583", "O 0.011 -2.143 -2.312", "O 0.251 -2.728 1.214", "H -0.989 -0.420 1.959", "H -2.100 0.945 2.189", "H -2.493 -1.684 -0.344", "H -3.793 -1.440 1.655", "H -3.960 0.197 -0.088", "H 1.124 3.009 0.816", "H 1.848 1.537 0.135", "H 0.631 1.837 3.573", "H 2.932 1.896 2.905", "H 1.665 -0.124 2.656", "H -1.224 0.269 -1.864", "H -1.872 1.919 -1.763", "H 0.757 3.307 -2.364", "H -0.041 1.870 -4.110", "H 1.611 1.074 -2.565", "H 0.151 -1.522 -1.560", "H 2.092 -0.684 -0.426", "H 3.255 -0.188 -1.312", "H -0.073 -3.009 -1.876", "H 0.036 -3.709 0.248", "H 0.343 -1.850 0.728", "H 1.093 -2.869 1.673"], "intermediate 1": ["F -3.134 -0.361 0.549", "Si -1.428 -0.004 0.375", "C -0.902 -1.651 1.135", "Si -0.505 -1.582 2.954", "C -1.540 0.156 -1.505", "Si -0.867 -1.297 -2.458", "C -1.546 1.537 1.463", "Si -1.819 3.126 0.529", "F 2.404 -3.397 0.109", "F 0.459 0.409 0.189", "O 3.994 0.291 -1.476", "O 2.641 -1.021 0.507", "O 1.713 1.774 -1.709", "H -1.713 -2.386 1.004", "H -0.011 -2.047 0.622", "H 0.623 -0.656 3.241", "H -0.119 -2.919 3.486", "H -1.675 -1.118 3.749", "H -2.592 0.293 -1.805", "H -0.981 1.044 -1.843", "H -0.997 -1.095 -3.929", "H 0.573 -1.536 -2.177", "H -1.599 -2.551 -2.128", "H -0.623 1.661 2.052", "H -2.385 1.423 2.169", "H -0.683 3.435 -0.381", "H -3.052 3.067 -0.303", "H -1.969 4.289 1.449", "H 1.183 1.330 -1.003", "H 3.210 -0.616 -0.197", "H 4.085 -0.246 -2.278", "H 1.779 -0.537 0.431", "H 2.485 -2.396 0.265", "H 3.217 0.882 -1.648", "H 1.775 2.701 -1.434"], "saddle 3": ["F -1.998 0.897 -0.301", "Si -0.703 -0.280 -0.365", "C -1.571 -1.265 -1.713", "Si -1.489 -0.608 -3.457", "C -0.932 -0.800 1.425", "Si -1.814 -2.433 1.637", "C 0.474 1.275 -1.051", "Si 2.279 1.871 -1.124", "F 0.780 -1.225 -0.513", "F 0.815 1.735 1.422", "O 2.673 -1.914 1.360", "O -1.665 2.896 1.626", "O 2.529 0.388 2.948", "H -2.641 -1.327 -1.452", "H -1.171 -2.293 -1.730", "H -2.100 0.744 -3.560", "H -0.079 -0.496 -3.921", "H -2.203 -1.502 -4.408", "H 0.049 -0.905 1.913", "H -1.502 -0.041 1.982", "H -3.203 -2.379 1.108", "H -1.106 -3.535 0.933", "H -1.901 -2.807 3.076", "H -0.177 2.105 -1.357", "H 0.577 0.587 -1.907", "H 3.171 0.908 -0.440", "H 2.406 3.209 -0.503", "H 2.688 1.974 -2.548", "H 0.613 1.345 0.271", "H 1.999 -1.699 0.686", "H 2.675 -1.126 1.947", "H -0.733 2.609 1.718", "H -1.996 2.275 0.950", "H 3.352 0.898 2.956", "H 1.906 0.917 2.394"]}, "run_times": ["search by a learned potential (OrbMol-v2) plus a model of solvation (35 atoms): 736 s on 32 vCPUs (Intel Xeon).", "convergence of saddles, with the descents to their ends, by B3LYP-D4 in C-PCM water, in PySCF, 7 runs (35 atoms): 85 to 1,709 s each on 16 vCPUs (AMD EPYC).", "relaxation of the lowest candidates by B3LYP-D4 in C-PCM water, in PySCF, 3 runs (35 atoms): 621 to 780 s each on 16 vCPUs (AMD EPYC).", "vibrations by B3LYP-D4 in C-PCM water, in PySCF, 6 runs (35 atoms): 829 to 1,246 s each on 32 vCPUs (AMD EPYC).", "search by a learned potential (OrbMol-v2) plus a model of solvation, 3 runs (12 to 23 atoms): 29 to 333 s each on 16 vCPUs (AMD EPYC).", "relaxation of the lowest candidates by B3LYP-D4 in C-PCM water, in PySCF (23 atoms): 201 s on 8 vCPUs (AMD EPYC).", "vibrations by B3LYP-D4 in C-PCM water, in PySCF, 2 runs (17 to 23 atoms): 193 to 598 s each on 16 vCPUs (AMD EPYC).", "relaxation of the lowest candidates by B3LYP-D4 in C-PCM water, in PySCF, 4 runs (2 to 17 atoms): 12 to 131 s each on 4 vCPUs (AMD EPYC, Intel Xeon).", "vibrations by B3LYP-D4 in C-PCM water, in PySCF, 3 runs (2 to 12 atoms): 7 to 189 s each on 4 vCPUs (AMD EPYC, Intel Xeon).", "search by a learned potential (OrbMol-v2) plus a model of solvation, 2 runs (2 to 8 atoms): 11 to 21 s each on 4 vCPUs (AMD EPYC, Intel Xeon).", "def2-TZVPD single points in PySCF, in four functionals in SMD water, and in ωB97M-V also in C-PCM and a vacuum, 6 runs (35 atoms): 1,068 to 1,258 s each on 8 vCPUs (AMD EPYC, Intel Xeon).", "def2-TZVPD single points in PySCF, in four functionals in SMD water, and in ωB97M-V also in C-PCM and a vacuum, 5 runs (2 to 23 atoms): 11 to 514 s each on 4 vCPUs (AMD EPYC, Intel Xeon)."]}